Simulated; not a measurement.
{"formula": "MgZnCoF6", "space_group": "P-31c", "property": "lattice thermal conductivity", "of": {"temperature_K": 300}, "method": {"name": "the phonons' Boltzmann equation with three-phonon, four-phonon and isotope scattering but none by spins, and wave-like tunnelling between branches, on forces from r²SCAN+U", "program": "The DFT code, phono3py 4.13 and FourPhonon 1.3, with our own scripts for the force constants", "known_error": "In our test of r²SCAN near 300 K on 44 crystals that are bonded in three dimensions, it lay typically 13% above single crystals' measured values and 50% above polycrystals', and one in ten was off by a factor of 2. None of those was a metal or a magnet, or held hydrogen."}, "notes": ["The crystal is taken as perfectly ordered, and any mixing of its elements on one kind of site, as in a solid solution, would usually lower the conductivity, and greatly if their masses differ widely.", "The conductivity is a mean over directions, for the perfect lattice as it is at 0 K, whether or not that survives to this temperature.", "The force constants were fitted to the forces in 78 randomly displaced supercells, with Born charges found by perturbation theory with PBEsol+U, on the crystal as relaxed in that, with a U of 3.32 eV on Co.", "The forces are those of the ferromagnetic state that was calculated, at 0 K. Heat that the spins carry is left out, and so is their scattering of phonons. That scattering would lower the lattice's part, above all where the spins are disordered. In our test at 300 K, MnF₂, MnO and MnTe, and NiO and Fe₂O₃ with a U, came out at 0.7 to 1.4 times their measured conductivities, but Cr₂O₃ at 3.4 times.", "The strongest bonds set the cubic forces' share, which says little of a loosely held atom.", "The carriers' medians are weighted by the heat that each mode carries, and that of the free path needn't be the product of the other two. These medians follow whichever modes still carry the heat, so more scattering can raise them.", "Branches are counted from the lowest at each wavevector.", "The phonons' mesh has 405 wavevectors, and a listed mode's share of the heat is that of all its equivalent wavevectors together. The modes nearest Γ also stand for the longer waves that the mesh misses, so their shares, and those of the lowest frequencies, depend on the mesh.", "Tunnelling between branches is in the conductivity, and is left out of the shares of the heat and of the medians.", "The heat capacity and the diffusivity too are the vibrations' alone.", "Wavevectors q are in the reciprocal axes of the conventional cell.", "The remaining notes are on the crystal's structure and ground state.", "In our tests on five chlorides and bromides, the gap in r²SCAN with a U was up to 1.5 eV too narrow. We have tested no fluoride, whose gap may be several eV too narrow.", "r²SCAN+U can choose the wrong magnetic order, or give one to a crystal that really has none."], "caution": "The crystal's structure or ground state is in some doubt; see the notes after the results.", "structure": {"cell": {"a": 5.124, "c": 8.819}, "sites": [["Mg", "2b", 0, 0, 0], ["Zn", "2c", "1/3", "2/3", 0.25], ["Co", "2d", "2/3", "1/3", 0.25], ["F", "12i", -0.0023, 0.3256, 0.6274]], "relaxed_in": "r²SCAN+U (U = 2.3 eV on Co)", "starting_structure": "a calculated one from the Alexandria database"}, "values": {"conductivity_W_per_m_K": 6.8, "conductivity_by_axis_W_per_m_K": {"a": 6.8, "b": 6.8, "c": 6.5}, "isotopically_pure_conductivity_W_per_m_K": 6.8, "conductivity_in_100_nm_grains_W_per_m_K": 5.0, "conductivity_by_axis_within_one_100_nm_grain_W_per_m_K": {"a": 5.1, "b": 5.1, "c": 4.9}, "frequency_below_which_heat_is_carried_in_100_nm_grains_cm-1": {"50%": 91, "90%": 258}, "percent_of_heat_by_the_lowest_three_branches_in_100_nm_grains": 53, "lattice_thermal_diffusivity_mm2_per_s": 2.1, "isochoric_heat_capacity_MJ_per_m3_K": 3.15, "heat_carriers": {"median_free_path_nm": 23, "median_speed_km_per_s": 2.9, "median_lifetime_ps": 7.0, "percent_of_heat_capacity_that_carries_half_the_heat": 1.2}, "frequency_below_which_heat_is_carried_cm-1": {"50%": 73, "90%": 224}, "percent_of_heat_by_frequency_cm-1": {"0 to 50": 25, "50 to 100": 43, "100 to 150": 12, "150 to 200": 8, "200 to 250": 6, "250 to 300": 2, "300 to 350": 3, "over 350": 3}, "percent_of_heat_by_branch": {"1": 25, "2": 16, "3": 22, "4": 3, "5": 3, "6": 2, "7 to 54": 28}, "modes_that_carry_the_most_heat": [{"branch": 3, "at": "q = (1/9, 0, 0)", "equivalent_wavevectors": 6, "frequency_cm-1": 52, "speed_km_per_s": 6.1, "lifetime_ps": 20, "percent_of_heat": 6.8}, {"branch": 1, "at": "q = (1/9, 0, 1/5)", "equivalent_wavevectors": 12, "frequency_cm-1": 30, "speed_km_per_s": 2.8, "lifetime_ps": 51, "percent_of_heat": 6.1}, {"branch": 3, "at": "q = (1/9, 0, 1/5)", "equivalent_wavevectors": 12, "frequency_cm-1": 70, "speed_km_per_s": 5.8, "lifetime_ps": 8.5, "percent_of_heat": 4.4}, {"branch": 1, "at": "q = (1/9, 0, 0)", "equivalent_wavevectors": 6, "frequency_cm-1": 26, "speed_km_per_s": 3.1, "lifetime_ps": 45, "percent_of_heat": 4.0}, {"branch": 3, "at": "q = (0, 0, 1/5)", "equivalent_wavevectors": 2, "frequency_cm-1": 40, "speed_km_per_s": 5.1, "lifetime_ps": 44, "percent_of_heat": 3.5}, {"branch": 2, "at": "q = (1/9, 0, 1/5)", "equivalent_wavevectors": 12, "frequency_cm-1": 38, "speed_km_per_s": 3.4, "lifetime_ps": 16, "percent_of_heat": 2.9}, {"branch": 2, "at": "q = (1/9, 0, 0)", "equivalent_wavevectors": 6, "frequency_cm-1": 31, "speed_km_per_s": 3.7, "lifetime_ps": 20, "percent_of_heat": 2.5}, {"branch": 1, "at": "q = (1/9, 0, 2/5)", "equivalent_wavevectors": 12, "frequency_cm-1": 49, "speed_km_per_s": 3.2, "lifetime_ps": 18, "percent_of_heat": 2.3}], "heat_capacity_weighted_anharmonic_linewidth_percent_of_frequency": 2.2, "cubic_forces_at_classical_thermal_displacements_percent_of_harmonic": 21, "four_phonon_percent_of_heat_carrying_phonons_scattering": 6, "tunnelling_percent_of_conductivity": 9}, "ground_state": {"method": "r²SCAN+U", "program": "dft", "energy_above_hull_meV_per_atom": 34, "magnetic_order": "ferromagnetic", "kind_of_order_is_decided_in_this_method": false}, "notes_on_the_results": {"notes": ["The conductivity would be 6% higher without four-phonon scattering, and unchanged in the relaxation-time approximation.", "Our own correction for the longest sound waves, which phono3py's mesh samples poorly, gives 12% of the conductivity.", "The grains' walls are taken to scatter every phonon. The conductivity in grains includes 0.61 W/(m K) of tunnelling, which was calculated again with the walls' scattering added to the modes' widths. The values by axis within one grain include tunnelling.", "Tunnelling isn't calculated again for the mean values without four-phonon scattering and with one isotope of each element, but is held at 0.61 W/(m K).", "By the fitted force constants, the lowest optical mode at Γ is 88 cm⁻¹, moving the atoms mostly along c, with 47% of its kinetic energy on Zn, 38% on Co and 14% on F; and the lowest mode of the waves that double the cell, at A, is 68 cm⁻¹, moving the atoms mostly perpendicular to c, with 43% of its kinetic energy on F, 27% on Zn and 23% on Co. A mode can be low because its atoms are heavy, so these shares needn't show which atom is held most loosely.", "A separate calculation of its harmonic spectrum, by frozen waves, found no imaginary mode at its own wavevectors.", "The remaining notes are on the crystal's structure and ground state.", "The magnetic order is undecided, since the lowest states are too close to rank with confidence."]}, "run_times": {"this_property": ["Drawing of randomly displaced supercells: 2 s on 4 vCPUs (AMD EPYC).", "r²SCAN+U single point, 82 runs (spin-polarised): from 14 s (54 atoms, 6 k-points) to 73 s (90 atoms, 2×2×2 k-mesh) on 16 vCPUs (AMD EPYC), summing to 48 min.", "PBEsol+U single point, 5 runs (18 atoms, spin-polarised): from 8 s (48 k-points) to 29 s (320 k-points) on 4 vCPUs (AMD EPYC), summing to 63 s.", "PBEsol+U search for the lowest filling of the orbitals, 2 runs (18 atoms, 18 k-points, spin-polarised, light settings): 7 to 55 s each on 4 vCPUs (AMD EPYC).", "PBEsol+U relaxation (18 atoms, 48 k-points, spin-polarised, 5 steps): 16 s on 4 vCPUs (AMD EPYC).", "PBEsol+U single point with band energies, 2 runs (18 atoms, 320 k-points, spin-polarised): 12 s (bands at 9 k-points) and 15 s (bands at 51 k-points) on 16 vCPUs (AMD EPYC).", "PBEsol+U DFPT permittivity and Born charges with their ground state (18 atoms, 48 k-points, further k-points of its own for the field's response, spin-polarised): 51 s on 16 vCPUs (AMD EPYC).", "phono3py and FourPhonon, phonon Boltzmann transport with three-phonon scattering and randomly sampled four-phonon processes, after a fit of force constants to given forces (18 atoms, 405 three-phonon q-points): 3.9 min on 16 vCPUs (Intel Xeon).", "Together these used 14 vCPU-hours."]}}